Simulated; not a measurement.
{"title": "First ligand exchange, on α-cristobalite SiO₂(101) with 4.9 single silanols per nm²: SiMe₃(NHSiMe₃) binds at O–H and loses NHSiMe₃ as SiMe₃(NH₂), helped by one NH₃ from the gas, which passes the proton on", "sort": "first ligand exchange", "process": "Steps of this sort occur in a precursor's half-cycle of atomic layer deposition. These molecules and this surface are one of many combinations that were calculated for comparison, and need not be a working process.", "equation": "O–H* + SiMe₃(NHSiMe₃) + NH₃ → O–SiMe₃* + SiMe₃(NH₂) + NH₃", "notation": "A star marks what is bound to the surface. Me is methyl, NHSiMe₃ is trimethylsilylamido and NH₂ is amido. Energies from the gas include the helping molecule's own adsorption.", "surface": "α-cristobalite SiO₂(101) with 4.9 single silanols per nm²", "molecules": ["SiMe₃(NHSiMe₃), hexamethyldisilazane (HMDS)", "NH₃, ammonia", "SiMe₃(NH₂), aminotrimethylsilane"], "series": [{"series": "on α-cristobalite SiO₂(101) with 4.9 single silanols per nm²: SiMe₃L binds at O–H and loses L as HL, helped by one NH₃ from the gas, which passes the proton on", "what_changes": "the ligand L", "here": "NHSiMe₃"}, {"series": "on α-cristobalite SiO₂(101) with 4.9 single silanols per nm²: SiMe₃(NHSiMe₃) binds at O–H and loses NHSiMe₃ as SiMe₃(NH₂), with or without a helper, whose own adsorption counts in energies from the gas", "what_changes": "the helping molecule", "here": "one NH₃ from the gas, which passes the proton on"}], "method": {"slab": "The slab was cut from the bulk crystal, with two sheets of tetrahedra. Its lowest layers are held at the bulk's places, and their cut bonds are capped with H. Its top was annealed with the learned potential PET-MAD-S 1.6, and r²SCAN+rVV10 then chose among several forms. The cell has r²SCAN+rVV10's own lattice constants. For this record DFT relaxed all but the 40 held atoms of the slab's 112 (Si₃₂H₁₆O₆₄), in a periodic cell of 12.86 by 12.86 Å at 99° (1.63 nm²) that is 27.5 Å high. Any DFT that went into making the slab beforehand, as for its lattice constants, was done in our DFT code, another plane-wave PAW code.", "dft": "Plane-wave PAW DFT in VASP 6.6.1, with a cutoff of 500 eV, the Γ point alone, Gaussian smearing of 0.01 eV and a dipole correction. Each gas is one molecule in a box, at the same cutoff. The PAW datasets are VASP's C_GW_new, H_GW, N_GW_new, O_GW_new and Si, whose projectors are applied in real space on slabs. Structures were converged on r²SCAN+rVV10's own forces, to 0.03 eV/Å unless a doubt says otherwise, by our optimiser, in which a learned potential only chooses the next point. Each energy is then a single point from a fresh start, with its total moment held at a whole number. Where a closed shell on a slab had orbitals that polarise easily, or a narrow gap, a start with opposed moments was tried too, and a triplet if that won, if the gap was narrow or, in r²SCAN+rVV10, if one atom had filled and empty levels close together. A molecule with a small gap was tried at other total moments. Other methods began from r²SCAN+rVV10's moments, and on a slab kept an open shell's total. The lowest state is given, and that search can miss a lower one. The values in HSE06-D3(BJ), rev-vdW-DF2 and RPBE are such single points on r²SCAN+rVV10's structures, and not those methods' own minima or saddles. RPBE has no dispersion term, so can put a state that dispersion binds, as it does a large adsorbed molecule, far too high. Short launches in RPBE start each run, seed its spins, and print the charges of r²SCAN+rVV10's orbitals, which they then hold still. Their energies and forces, of which VASP can warn, aren't used.", "search": "Paths were searched with the potential PET-MAD (PET-MAD-S 1.6, learned from r²SCAN without spin), with D3(BJ) added. From 2 choices of reacting atoms it relaxed 336 poses with the bonds half made, tried to climb from 51 of them to saddles, and drove the bonds from 30 other starts, and found 9 paths, repeats included. A second learned potential made 152 further searches for saddles and relaxed 200 poses of the adsorbed gas. 5 of the lowest paths were then tried in DFT. The record gives one that runs downhill from the gas if there is one, and otherwise the lowest, preferring those without side reactions. Each saddle has a negative curvature in DFT, and was followed down on both sides. A lower path, or another reaction altogether, may exist. Any barrier between the gas and the path's start wasn't searched for in DFT.", "zero_point_terms": "They are harmonic, from the vibrations of 14 atoms at and around the reacting bonds, with all the others held. Each is for r²SCAN+rVV10's own states, and needn't suit a method whose value is between others. None is given for a value whose free molecule isn't wholly among those atoms. DFT's are from central differences of 0.03 Å, which soften the turning of an X–H, so that a free H₂'s or HF's reads up to about 200i cm⁻¹. "}, "known_errors": ["This sort of step missed our check against measurements. Against 4 measured apparent activation energies, of silanes with silica's OH and of water with Al–CH₃, with zero-point terms added, r²SCAN+rVV10 was off by 0.27 eV on average (31% of their mean size), and too low in 2. On the same structures the error was 0.26 eV (30%) in HSE06-D3(BJ), 0.28 eV (33%) in rev-vdW-DF2, 0.48 eV (56%) in RPBE. Of 5 differences over 0.3 eV between those cases, r²SCAN+rVV10 had the right sign in 3, and was off by 0.45 eV (55%) on average. One reference was measured in supercritical CO₂, and one is our slope through two measured rates. No barrier of a metal precursor, or on a nitride, was checked. As a rough test of energies, one molecule's ligand exchanges in r²SCAN+rVV10 released this share of a whole cycle's measured heat, which includes the film's condensation: 72% for Al₂O₃. These checks, and any counts of repeated searches, are from calculations in our DFT code, another code. On our DFT code's structures for 81 cases, VASP's barriers and energies differed from that code's by a mean 0.016 eV in r²SCAN+rVV10 (1.4% of their mean size), by 0.009 eV or less in HSE06-D3(BJ) and RPBE (under 1%), and by 0.031 eV in rev-vdW-DF2 (3%). In the 38 quickest of 64 cases that were repeated whole, r²SCAN+rVV10's values differed by a median 0.013 eV (1%). But three of those searches ended with another path or site, and had values up to fourfold, or 1.5 eV, apart.", "In 97 random steps of this kind, searched with one potential, a second search with twice the tries found a path more than 0.1 eV lower, or one with no barrier, in 16, where barriers averaged 0.9 eV. Three slower ones hadn't ended, and neither search can find a mechanism that wasn't among its routes.", "In our DFT code, a finer k-mesh moved barriers and reaction energies by under 0.01 eV on average (under 1%), and by 0.17 eV at most.", "Energies are electronic ones, extrapolated to no smearing, with no zero-point, thermal or entropy terms and no spin–orbit coupling. They hold for this slab and coverage, and the slab's size wasn't varied for this case."], "doubts": ["Some of these results are doubtful; see the notes after them."], "reacting_bonds": {"site_and_mechanism": "at an OH bonded to one Si, with that group's own hydrogen, with NH₃ passing the proton on", "bonds_to_form": ["H102–N141", "H142–N130", "Si113–O98"], "bonds_to_break": ["N141–H142", "O98–H102"], "bonds_free_to_break_or_stay": ["Si113–N130"]}, "outcome": "4 saddles were found on the path.", "values": [{"quantity": "barrier", "definition": "The energy of saddle 4 less that of the adsorbed complex. It's the path's largest rise from a minimum to a later saddle. The path itself starts 0.11 eV above the latter, and no barrier between those two was calculated. In HSE06-D3(BJ), another of the path's saddles or minima gives a larger value, which is the one given.", "eV": {"r²SCAN+rVV10": 0.97, "HSE06-D3(BJ)": 1.04, "rev-vdW-DF2": 1.02, "RPBE": 1.36}}, {"quantity": "saddle's energy from the gas", "definition": "The energy of saddle 4 less that of the reactants apart. It's negative where the saddle lies below the gas's level. In HSE06-D3(BJ), another of the path's saddles or minima gives a larger value, which is the one given.", "eV": {"r²SCAN+rVV10": -0.75, "HSE06-D3(BJ)": -0.72, "rev-vdW-DF2": -0.6, "RPBE": 1.27}, "agreement": "The slab's 3 methods with dispersion agree on the sign, and span 0.15 eV, or 20% of r²SCAN+rVV10's value. RPBE, without dispersion, has the opposite sign to r²SCAN+rVV10."}, {"quantity": "reverse barrier", "definition": "The energy of saddle 4 less that of the path's end. It's the largest such rise on the way back from the path's end. In HSE06-D3(BJ), another of the path's saddles or minima gives a larger value, which is the one given.", "eV": {"r²SCAN+rVV10": 0.78, "HSE06-D3(BJ)": 0.86, "rev-vdW-DF2": 0.72, "RPBE": 1.03}}, {"quantity": "adsorption energy", "definition": "The energy of the adsorbed complex less that of the reactants apart. It's negative where the gas binds, before it reacts. Only places near the reacting sites were searched.", "eV": {"r²SCAN+rVV10": -1.71, "HSE06-D3(BJ)": -1.76, "rev-vdW-DF2": -1.62, "RPBE": -0.09}, "agreement": "The slab's 3 methods with dispersion agree on the sign, and span 0.14 eV, or 8% of r²SCAN+rVV10's value. RPBE, without dispersion, has the same sign as r²SCAN+rVV10."}, {"quantity": "reaction energy", "definition": "The energy of the products apart less that of the reactants apart. It's negative where the step releases energy. The surface after was relaxed from this path's end, and may not be in its lowest form.", "eV": {"r²SCAN+rVV10": -0.78, "HSE06-D3(BJ)": -0.84, "rev-vdW-DF2": -0.72, "RPBE": -0.48}, "agreement": "The slab's 3 methods with dispersion agree on the sign, and span 0.12 eV, or 15% of r²SCAN+rVV10's value. RPBE, without dispersion, has the same sign as r²SCAN+rVV10."}, {"quantity": "reaction energy before anything leaves", "definition": "The energy of the path's end less that of the reactants apart.", "eV": {"r²SCAN+rVV10": -1.53, "HSE06-D3(BJ)": -1.58, "rev-vdW-DF2": -1.32, "RPBE": 0.24}, "agreement": "The slab's 3 methods with dispersion agree on the sign, and span 0.26 eV, or 17% of r²SCAN+rVV10's value. RPBE, without dispersion, has the opposite sign to r²SCAN+rVV10."}, {"quantity": "desorption energy of what leaves", "definition": "The energy of the products apart less that of the path's end. It includes the surface's relaxation afterwards, and no barrier to it was searched for.", "eV": {"r²SCAN+rVV10": 0.74, "HSE06-D3(BJ)": 0.74, "rev-vdW-DF2": 0.6, "RPBE": -0.72}, "agreement": "The slab's 3 methods with dispersion agree on the sign, and span 0.14 eV, or 19% of r²SCAN+rVV10's value. RPBE, without dispersion, has the opposite sign to r²SCAN+rVV10."}], "notes": ["Where two minima follow each other on the path, the saddle between them wasn't located. They can differ in conformation or in bonding.", "A separate search over sites and conformers found no product of this equation alone that lies more than 0.05 eV below this path's.", "No rate is given, since the barrier or the vibrations that were calculated don't support one.", "HSE06-D3(BJ)'s exact exchange is on VASP's coarser grid (PRECFOCK = Fast). "], "states": {"about": "All of these are r²SCAN+rVV10's, unless a key names another method. An atom's number is its place in the cell, and a bonded neighbour is any atom within about 1.3 times the sum of the covalent radii, which at a saddle can be a mere contact. Energies count from the surface before the step, with any arriving gas far away. An imaginary wavenumber is from DFT's curvature along a direction that the optimiser's model gave, so its size is roughly a lower limit. Stiff vibrations are the harmonic ones above 1300 cm⁻¹, of the atoms around the reacting bonds alone. A slab's gap and edges are those of the whole thin slab at its k-points, surface states and underside included, so they aren't the material's own. Where a molecule has no bound empty level, its LUMO is a state of its box. The dipole is the whole cell's, and is positive where its positive end is on top. Bader's charges are from VASP's smooth valence density, in basins that critic2 found, and in tests lay up to 0.23 e from those of our DFT code (about 6% of Si's, and 10% of H's). ", "in_order": [{"state": "the surface before the step", "is": "a minimum", "lengths_Å": {"O98–H102": 0.97}, "stiff_vibrations_per_cm": [3706], "bonded_neighbours_Å": {"O98": "H102 0.97, Si74 1.63", "H102": "O98 0.97"}, "bader_charges_e": {"O98": -1.5, "H102": 0.7}, "gap_eV": {"r²SCAN+rVV10": 6.71, "HSE06-D3(BJ)": 7.75}, "band_edges_from_the_vacuum_eV": {"r²SCAN+rVV10": {"highest_filled": -8.31, "lowest_empty": -1.6}, "HSE06-D3(BJ)": {"highest_filled": -9.2, "lowest_empty": -1.44}}, "dipole_e_Å": -0.1}, {"state": "the first arriving gas", "is": "a molecule of Si₂C₆H₁₉N", "lengths_Å": {"Si113–N130": 1.73}, "stiff_vibrations_per_cm": [3549], "bonded_neighbours_Å": {"Si113": "N130 1.73, C118 1.87, C122 1.87, C114 1.87", "N130": "H140 1.01, Si127 1.73, Si113 1.73"}, "bader_charges_e": {"Si113": 2.87, "N130": -2.0}, "homo_lumo_gap_eV": {"r²SCAN+rVV10": 5.45, "HSE06-D3(BJ)": 5.77}}, {"state": "the second arriving gas", "is": "a molecule of NH₃", "lengths_Å": {"N141–H142": 1.01}, "stiff_vibrations_per_cm": [1663, 1665, 3449, 3570, 3574], "bonded_neighbours_Å": {"N141": "H143 1.01, H142 1.01, H144 1.01", "H142": "N141 1.01"}, "bader_charges_e": {"N141": -1.23, "H142": 0.41}, "homo_lumo_gap_eV": {"r²SCAN+rVV10": 6.21, "HSE06-D3(BJ)": 6.75}}, {"state": "the adsorbed complex", "is": "a minimum off the path, the lowest that was found with the gas whole, which may lie at another site", "energy_eV": -1.71, "lengths_Å": {"H142–N130": 3.61, "N141–H142": 1.02, "Si113–N130": 1.77, "N141–H102": 1.62, "N130–H109": 1.75}, "stiff_vibrations_per_cm": [1308, 1638, 1671, 2566, 3392, 3450, 3523, 3583], "bonded_neighbours_Å": {"H102": "O98 1.03", "H109": "O105 1.00", "Si113": "N130 1.77, C118 1.86, C122 1.86, C114 1.87", "N130": "H140 1.02, Si127 1.76, Si113 1.77", "N141": "H143 1.01, H144 1.02, H142 1.02", "H142": "N141 1.02"}, "bader_charges_e": {"H102": 0.66, "H109": 0.66, "Si113": 2.86, "N130": -1.95, "N141": -1.33, "H142": 0.51, "sum over the atoms from the gas": 0.16}, "gap_eV": {"r²SCAN+rVV10": 5.28, "HSE06-D3(BJ)": 5.94}, "dipole_e_Å": 0.55}, {"state": "the path's start", "is": "a minimum", "energy_eV": -1.6, "lengths_Å": {"H102–N141": 1.64, "H142–N130": 4.16, "Si113–O98": 3.93, "N141–H142": 1.01, "O98–H102": 1.03, "Si113–N130": 1.76}}, {"state": "saddle 1", "is": "a saddle", "energy_eV": -0.92, "lengths_Å": {"H102–N141": 1.04, "H142–N130": 1.84, "Si113–O98": 4.04, "N141–H142": 1.06, "O98–H102": 2.06, "Si113–N130": 1.75}, "angles_deg": {"H142–N141–H102": 101, "O98–H102–N141": 147, "N141–H142–N130": 144, "Si113–N130–H142": 105, "H102–O98–Si113": 73, "N130–Si113–O98": 42}, "bonded_neighbours_Å": {"O98": "Si74 1.58", "H102": "N141 1.04", "Si113": "N130 1.75, C122 1.87, C118 1.87, C114 1.87", "N130": "H140 1.04, Si113 1.75, Si127 1.75", "N141": "H143 1.02, H144 1.02, H102 1.04, H142 1.06", "H142": "N141 1.06"}, "bader_charges_e": {"O98": -1.56, "H102": 0.54, "Si113": 2.86, "N130": -2.01, "N141": -1.36, "H142": 0.56}, "gap_eV": {"r²SCAN+rVV10": 5.06, "HSE06-D3(BJ)": 5.79}, "dipole_e_Å": 0.44}, {"state": "intermediate 1", "is": "a minimum", "energy_eV": -1.15, "lengths_Å": {"H102–N141": 1.02, "H142–N130": 1.62, "Si113–O98": 3.77, "N141–H142": 1.11, "O98–H102": 3.6, "Si113–N130": 1.76}}, {"state": "intermediate 2", "is": "a minimum", "energy_eV": -1.18, "lengths_Å": {"H102–N141": 1.02, "H142–N130": 1.61, "Si113–O98": 3.74, "N141–H142": 1.11, "O98–H102": 3.59, "Si113–N130": 1.76}}, {"state": "saddle 2", "is": "a saddle", "energy_eV": -1.16, "lengths_Å": {"H102–N141": 1.02, "H142–N130": 1.38, "Si113–O98": 3.68, "N141–H142": 1.24, "O98–H102": 3.61, "Si113–N130": 1.78}, "angles_deg": {"H142–N141–H102": 107, "O98–H102–N141": 106, "N141–H142–N130": 174, "Si113–N130–H142": 106, "H102–O98–Si113": 67, "N130–Si113–O98": 48}, "imaginary_wavenumber_per_cm": 619, "bonded_neighbours_Å": {"O98": "Si74 1.58", "H102": "N141 1.02", "Si113": "N130 1.78, C114 1.86, C118 1.86, C122 1.87", "N130": "H140 1.06, Si113 1.78, Si127 1.78", "N141": "H144 1.02, H102 1.02, H143 1.02, H142 1.24", "H142": "N141 1.24"}, "bader_charges_e": {"O98": -1.55, "H102": 0.51, "Si113": 2.84, "N130": -1.97, "N141": -1.32, "H142": 0.53}, "gap_eV": {"r²SCAN+rVV10": 5.39, "HSE06-D3(BJ)": 6.21}, "dipole_e_Å": 0.63}, {"state": "intermediate 3", "is": "a minimum", "energy_eV": -1.31, "lengths_Å": {"H102–N141": 1.02, "H142–N130": 1.07, "Si113–O98": 3.68, "N141–H142": 1.76, "O98–H102": 3.76, "Si113–N130": 1.81}}, {"state": "intermediate 4", "is": "a minimum", "energy_eV": -1.31, "lengths_Å": {"H102–N141": 1.02, "H142–N130": 1.07, "Si113–O98": 3.55, "N141–H142": 1.76, "O98–H102": 3.74, "Si113–N130": 1.81}}, {"state": "saddle 3", "is": "a saddle", "energy_eV": -0.76, "lengths_Å": {"H102–N141": 1.02, "H142–N130": 1.07, "Si113–O98": 2.02, "N141–H142": 1.74, "O98–H102": 3.75, "Si113–N130": 1.9}, "angles_deg": {"H142–N141–H102": 101, "O98–H102–N141": 101, "N141–H142–N130": 174, "Si113–N130–H142": 104, "H102–O98–Si113": 80, "N130–Si113–O98": 80}, "bonded_neighbours_Å": {"O98": "Si74 1.59, Si113 2.02", "H102": "N141 1.02", "Si113": "C114 1.88, C118 1.89, C122 1.93, N130 1.90, O98 2.02", "N130": "H140 1.02, H142 1.07, Si127 1.82, Si113 1.90", "N141": "H144 1.02, H102 1.02, H143 1.02", "H142": "N130 1.07"}, "bader_charges_e": {"O98": -1.6, "H102": 0.45, "Si113": 2.88, "N130": -1.81, "N141": -1.31, "H142": 0.54}, "gap_eV": {"r²SCAN+rVV10": 4.85, "HSE06-D3(BJ)": 5.59}, "dipole_e_Å": 0.32}, {"state": "intermediate 5", "is": "a minimum", "energy_eV": -0.77, "lengths_Å": {"H102–N141": 1.02, "H142–N130": 1.07, "Si113–O98": 1.9, "N141–H142": 1.75, "O98–H102": 3.67, "Si113–N130": 1.92}}, {"state": "saddle 4", "is": "a saddle", "energy_eV": -0.75, "lengths_Å": {"H102–N141": 1.02, "H142–N130": 1.06, "Si113–O98": 1.78, "N141–H142": 1.83, "O98–H102": 3.49, "Si113–N130": 2.07}, "angles_deg": {"H142–N141–H102": 102, "O98–H102–N141": 97, "N141–H142–N130": 175, "Si113–N130–H142": 97, "H102–O98–Si113": 88, "N130–Si113–O98": 80}, "stiff_vibrations_per_cm": [1602, 1653, 1668, 2841, 3425, 3434, 3529, 3553], "bonded_neighbours_Å": {"O98": "Si74 1.59, Si113 1.78", "H102": "N141 1.02", "Si113": "O98 1.78, C118 1.88, C122 1.92, C114 1.94, N130 2.07", "N130": "H140 1.02, H142 1.06, Si127 1.81, Si113 2.07", "N141": "H144 1.02, H102 1.02, H143 1.02", "H142": "N130 1.06"}, "bader_charges_e": {"O98": -1.64, "H102": 0.45, "Si113": 2.9, "N130": -1.75, "N141": -1.29, "H142": 0.53}, "gap_eV": {"r²SCAN+rVV10": 4.81, "HSE06-D3(BJ)": 5.54}, "dipole_e_Å": 0.25}, {"state": "intermediate 6", "is": "a minimum", "energy_eV": -1.22, "lengths_Å": {"H102–N141": 1.02, "H142–N130": 1.02, "Si113–O98": 1.66, "N141–H142": 2.36, "O98–H102": 3.27, "Si113–N130": 3.54}}, {"state": "the path's end", "is": "a minimum", "energy_eV": -1.53, "lengths_Å": {"H102–N141": 1.02, "H142–N130": 1.02, "Si113–O98": 1.67, "N141–H142": 2.29, "O98–H102": 3.31, "Si113–N130": 4.08}, "stiff_vibrations_per_cm": [1573, 1653, 1676, 3426, 3445, 3538, 3551, 3606], "bonded_neighbours_Å": {"O98": "Si74 1.61, Si113 1.67", "H102": "N141 1.02", "Si113": "O98 1.67, C122 1.85, C114 1.87, C118 1.87", "N130": "H140 1.01, H142 1.02, Si127 1.72", "N141": "H144 1.02, H102 1.02, H143 1.02", "H142": "N130 1.02"}, "bader_charges_e": {"O98": -1.64, "H102": 0.43, "Si113": 2.9, "N130": -1.67, "N141": -1.3, "H142": 0.49}, "gap_eV": {"r²SCAN+rVV10": 4.24, "HSE06-D3(BJ)": 5.11}, "dipole_e_Å": 0.06}, {"state": "the surface after the step", "is": "a minimum", "lengths_Å": {"Si113–O98": 1.67}, "bonded_neighbours_Å": {"O98": "Si74 1.61, Si113 1.67", "Si113": "O98 1.67, C122 1.86, C114 1.86, C118 1.86"}, "bader_charges_e": {"O98": -1.64, "Si113": 2.9}, "gap_eV": {"r²SCAN+rVV10": 6.02, "HSE06-D3(BJ)": 6.81}, "band_edges_from_the_vacuum_eV": {"r²SCAN+rVV10": {"highest_filled": -7.29, "lowest_empty": -1.27}, "HSE06-D3(BJ)": {"highest_filled": -7.96, "lowest_empty": -1.15}}, "dipole_e_Å": 0.2}, {"state": "the first leaving gas", "is": "a molecule of SiC₃H₁₁N", "lengths_Å": {"H142–N130": 1.01}, "stiff_vibrations_per_cm": [1576, 3533, 3620], "bonded_neighbours_Å": {"N130": "H142 1.01, H140 1.01, Si127 1.73", "H142": "N130 1.01"}, "bader_charges_e": {"N130": -1.64, "H142": 0.43}, "homo_lumo_gap_eV": {"r²SCAN+rVV10": 5.6, "HSE06-D3(BJ)": 5.99}}, {"state": "the second leaving gas", "is": "a molecule of NH₃", "lengths_Å": {"H102–N141": 1.01}, "stiff_vibrations_per_cm": [1663, 1666, 3450, 3571, 3575], "bonded_neighbours_Å": {"H102": "N141 1.01", "N141": "H144 1.01, H143 1.01, H102 1.01"}, "bader_charges_e": {"H102": 0.41, "N141": -1.22}, "homo_lumo_gap_eV": {"r²SCAN+rVV10": 6.21, "HSE06-D3(BJ)": 6.75}}]}, "structures": {"about": "Positions in Å of the reacting groups and the atoms that hold them, with the vacuum along +z. The slab is periodic in its plane, so two bonded atoms may be printed a cell apart. The minima and saddles are r²SCAN+rVV10's.", "the path's start": "Si74 1.15 10.67 12.35; O98 1.15 11.48 13.76; H102 0.30 11.38 14.33; Si113 3.05 10.20 16.95; C114 2.24 8.99 15.79; H115 2.79 8.90 14.85; H116 2.20 8.00 16.24; H117 1.22 9.29 15.54; C118 4.76 9.62 17.41; H119 5.42 9.61 16.54; H120 4.72 8.60 17.79; H121 5.22 10.24 18.17; C122 1.99 10.33 18.49; H123 0.97 10.65 18.25; H124 2.39 11.03 19.23; H125 1.92 9.35 18.98; C126 1.90 14.05 17.51; Si127 3.49 13.31 16.86; C128 4.71 13.07 18.26; C129 4.27 14.45 15.60; N130 3.17 11.75 16.12; H131 1.18 14.21 16.70; H132 2.08 15.03 17.98; H133 1.44 13.40 18.26; H134 4.33 12.42 19.05; H135 5.65 12.65 17.89; H136 4.93 14.04 18.71; H137 4.40 15.45 16.01; H138 3.66 14.55 14.69; H139 5.25 14.08 15.29; H140 2.46 11.80 15.38; N141 -1.09 11.34 15.19; H142 -0.96 11.24 16.19; H143 -1.62 12.20 15.04; H144 -1.70 10.58 14.88", "saddle 1": "Si74 1.25 10.73 12.41; O98 1.30 11.41 13.83; H102 -0.20 10.07 14.24; Si113 2.25 9.59 17.32; C114 2.57 8.31 15.99; H115 2.65 8.79 15.01; H116 3.50 7.76 16.16; H117 1.77 7.57 15.94; C118 3.81 10.55 17.67; H119 4.20 11.04 16.78; H120 4.59 9.89 18.05; H121 3.63 11.33 18.42; C122 1.67 8.75 18.88; H123 0.71 8.24 18.74; H124 1.56 9.44 19.72; H125 2.40 7.99 19.17; C126 -1.46 12.08 16.20; Si127 -0.03 11.86 17.38; C128 -0.65 11.32 19.05; C129 0.90 13.47 17.53; N130 0.98 10.61 16.68; H131 -1.10 12.20 15.17; H132 -2.06 12.97 16.43; H133 -2.16 11.23 16.22; H134 -1.08 10.32 19.03; H135 0.14 11.33 19.81; H136 -1.43 12.01 19.39; H137 0.26 14.25 17.95; H138 1.25 13.83 16.56; H139 1.77 13.37 18.18; H140 1.26 10.94 15.73; N141 -0.52 9.25 14.79; H142 -0.14 9.48 15.75; H143 -1.53 9.16 14.73; H144 -0.07 8.42 14.39", "saddle 2": "Si74 1.26 10.77 12.49; O98 1.51 11.51 13.87; H102 -0.85 8.77 13.87; Si113 1.59 9.56 16.98; C114 2.49 8.61 15.66; H115 2.76 9.27 14.83; H116 3.40 8.15 16.05; H117 1.88 7.80 15.25; C118 2.75 10.77 17.81; H119 3.10 11.52 17.09; H120 3.62 10.26 18.21; H121 2.27 11.30 18.63; C122 0.89 8.36 18.23; H123 0.08 7.75 17.79; H124 0.49 8.83 19.13; H125 1.68 7.66 18.54; C126 -2.32 11.72 15.81; Si127 -0.85 11.57 16.93; C128 -1.40 10.90 18.59; C129 -0.03 13.22 17.17; N130 0.27 10.42 16.17; H131 -2.00 11.92 14.78; H132 -2.97 12.55 16.11; H133 -2.93 10.81 15.79; H134 -1.78 9.88 18.52; H135 -0.60 10.91 19.34; H136 -2.21 11.53 18.97; H137 -0.74 13.94 17.60; H138 0.34 13.65 16.23; H139 0.82 13.16 17.86; H140 0.70 10.88 15.32; N141 -1.08 8.60 14.85; H142 -0.48 9.45 15.53; H143 -2.10 8.65 14.92; H144 -0.79 7.66 15.08", "saddle 3": "Si74 1.19 10.69 12.48; O98 1.31 11.40 13.90; H102 -0.97 8.42 14.11; Si113 1.42 11.00 15.88; C114 2.29 9.39 15.45; H115 2.99 9.50 14.63; H116 2.80 8.97 16.32; H117 1.55 8.64 15.13; C118 2.42 12.60 16.06; H119 2.84 13.03 15.15; H120 3.22 12.43 16.78; H121 1.79 13.38 16.51; C122 1.27 10.66 17.77; H123 0.70 9.75 18.00; H124 0.84 11.48 18.36; H125 2.28 10.50 18.17; C126 -3.28 11.85 15.77; Si127 -1.72 11.82 16.77; C128 -2.00 10.71 18.24; C129 -1.15 13.53 17.24; N130 -0.46 11.10 15.66; H131 -3.19 12.43 14.85; H132 -4.09 12.30 16.36; H133 -3.60 10.84 15.51; H134 -2.06 9.67 17.93; H135 -1.23 10.79 19.01; H136 -2.96 10.98 18.69; H137 -1.97 14.08 17.72; H138 -0.84 14.11 16.37; H139 -0.31 13.51 17.94; H140 -0.59 11.51 14.73; N141 -1.23 8.46 15.09; H142 -0.75 10.08 15.52; H143 -2.24 8.30 15.10; H144 -0.80 7.65 15.54", "saddle 4": "Si74 1.21 10.59 12.44; O98 1.28 11.18 13.91; H102 -0.86 8.43 13.98; Si113 1.51 10.96 15.66; C114 2.85 9.60 15.31; H115 3.33 9.71 14.33; H116 3.60 9.57 16.11; H117 2.35 8.62 15.30; C118 2.30 12.62 16.04; H119 2.83 13.07 15.19; H120 3.04 12.51 16.84; H121 1.56 13.33 16.42; C122 1.21 10.30 17.43; H123 0.57 9.41 17.46; H124 0.74 11.06 18.07; H125 2.16 10.03 17.90; C126 -3.37 11.99 15.83; Si127 -1.77 11.81 16.77; C128 -2.05 10.55 18.10; C129 -1.19 13.45 17.44; N130 -0.54 11.24 15.58; H131 -3.30 12.69 14.99; H132 -4.16 12.35 16.49; H133 -3.69 11.02 15.43; H134 -2.15 9.55 17.67; H135 -1.27 10.51 18.86; H136 -3.00 10.78 18.60; H137 -1.97 13.90 18.07; H138 -0.97 14.16 16.64; H139 -0.29 13.35 18.06; H140 -0.69 11.74 14.70; N141 -1.08 8.47 14.98; H142 -0.80 10.24 15.36; H143 -2.08 8.26 15.04; H144 -0.58 7.70 15.41", "the path's end": "Si74 1.16 10.60 12.50; O98 1.18 11.14 14.01; H102 -0.96 8.62 14.15; Si113 1.86 11.01 15.53; C114 3.08 9.60 15.41; H115 3.73 9.82 14.57; H116 3.68 9.51 16.32; H117 2.55 8.65 15.25; C118 2.66 12.65 15.93; H119 3.17 13.10 15.07; H120 3.43 12.53 16.70; H121 1.92 13.34 16.34; C122 0.65 10.66 16.88; H123 0.08 9.75 16.71; H124 -0.07 11.48 16.99; H125 1.21 10.56 17.81; C126 -5.16 11.72 15.82; Si127 -3.49 11.91 16.66; C128 -3.34 10.63 18.02; C129 -3.40 13.65 17.33; N130 -2.17 11.65 15.60; H131 -5.21 12.42 14.97; H132 -5.98 11.94 16.51; H133 -5.27 10.70 15.43; H134 -3.40 9.62 17.60; H135 -2.38 10.72 18.54; H136 -4.14 10.73 18.76; H137 -4.25 13.88 17.98; H138 -3.41 14.37 16.50; H139 -2.48 13.81 17.90; H140 -2.09 12.20 14.76; N141 -1.29 8.50 15.11; H142 -1.85 10.70 15.43; H143 -2.26 8.21 15.02; H144 -0.79 7.70 15.48"}, "notes_on_the_results": {"doubts": ["Another proposed path, which might be lower, came to nothing in DFT. What stays took another site."]}, "run_times": ["search for the step's paths with the learned potential PET-MAD and D3(BJ), 2 runs (144 atoms): 11,382 to 15,787 s each on 16 vCPUs (AMD EPYC, Intel Xeon).", "first guesses at the step's saddles with the learned potential PET-MAD and D3(BJ), 2 runs (144 atoms): 437 to 569 s each on 16 vCPUs (AMD EPYC).", "searches for saddles and their ends with a learned potential, and not DFT, 6 runs (144 atoms): 29 to 614 s each on one shared H100.", "relaxations with a learned potential, and not DFT, 3 runs (124 to 144 atoms): 22 to 46 s each on one shared H100.", "checks of the proposed structures with the learned potential PET-MAD and D3(BJ), 3 runs (144 atoms): 88 to 980 s each on 8 vCPUs (AMD EPYC).", "search for the lowest product with the learned potential PET-MAD and D3(BJ) (144 atoms): 562 s on 16 vCPUs (Intel Xeon).", "single points of a molecule or a capped cluster in HSE06-D3(BJ), ωB97M-V, r²SCAN+rVV10, in a triple-zeta basis, in PySCF, 3 runs (4 to 28 atoms): 7 to 266 s each on 8 vCPUs (AMD EPYC, Intel Xeon)."]}